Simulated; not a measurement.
{"formula": "SrRh2", "space_group": "Fd-3m", "property": "band gap", "method": {"name": "HSE06, without phonons or spin–orbit coupling", "program": "dft", "known_error": "In our tests HSE06 closed several narrow gaps, of up to 0.3 eV, and an optical one of 0.75 eV. A zero can also be false where the real crystal has a lower symmetry."}, "caution": "The crystal's structure or ground state is in some doubt; see the notes after the results.", "values": {"band_gap_eV": 0.0}, "measured": ["Measured: band gap 0 eV (C15, a metal, no gap).", "Measured: band gap 0 eV (a metal, no gap)."], "structure": {"origin_choice": 2, "cell": {"a": 7.694}, "sites": [["Sr", "8a", 0.125, 0.125, 0.125], ["Rh", "16d", 0.5, 0.5, 0.5]], "relaxed_in": "r²SCAN", "starting_structure": "a measured one from the Crystallography Open Database"}, "ground_state": {"method": "r²SCAN", "program": "dft", "energy_above_hull_meV_per_atom": 0, "band_gap_eV": 0.0, "magnetic_order": "ferromagnetic"}, "notes_on_the_results": {"notes": ["Neither spin has a gap at the Fermi level in HSE06.", "The remaining notes are on the crystal's structure and ground state.", "DFT often gives a metal weak moments that the real one lacks, so this one's may not be real."]}, "run_times": {"this_property": ["HSE06 single point with band energies (6 atoms, 5×5×5 k-mesh, bands at 6 k-points, spin-polarised): 37 s on 16 vCPUs (AMD EPYC)."]}}